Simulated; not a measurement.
{"material": "amorphous SiO₂/largely crystalline HfO₂ with an oxide layer of 75% Tb and 25% Ti", "family": "dipole layers between amorphous silica and largely crystalline hafnia", "design": {"dopant": "Ti", "codopant": "Tb", "share": 75}, "added_cations_1e14_per_cm2": {"Tb": 5.44, "Ti": 1.81}, "method": "Learned potentials made this structure. NEP89 quenched the two films, and PET-MAD relaxed them, and then, with every mass set to 25 u, melted the middle of the stack at 5000 K, held it at 3200 K for 4.5 ps, cooled it to 1400 K in 9 ps and then to 100 K, and relaxed it. r²SCAN in our DFT code at 500 eV (PAW, Γ point, dipole correction) then relaxed it for up to 12 steps, towards 0.12 eV/Å. Atoms tagged 0 stayed where the potentials put them, and those tagged 2 moved as one body. The undoped stacks' and crystalline oxides' values were calculated beforehand in our DFT code, with the same PAW files. A threshold shift is the vacuum step of a blank, which is the same stack with a layer of HfO₂, less this stack's. The learned potential is poor for open 4f shells, so it melted Y in place of Tb, and only the DFT relaxation tells the two apart. There Tb is trivalent, with its 4f electrons held in the core, so their levels are left out of the gap.", "check_against_measurements": "This method missed its check: for six elements, differences between mean shifts were 0.32 V off, where 0.25 was allowed and predicting no change gives 0.44. That supports a large change's direction, and not its size. The other quantities are unchecked. No measured shift was compared for Tb. Measured with Ti alone, in other stacks: about +0.25 V for 1 nm of its oxide (Maeng et al., Applied Physics Letters 96, 082905, 2010).", "limits": "There is no silicon channel, gate metal or fixed charge, and the layer was put at the interface by hand. The potentials have no explicit long-range electrostatics. PET-MAD's energies favour large dipoles more than r²SCAN's do, so it probably exaggerates differences between layers. The slab's free faces can set its gap. The melt's height is fixed by an assumed volume for each oxide, which the added thickness mostly repeats.", "note": "This is one small glass. Its step scatters from glass to glass by 0.6 to 1.2 V, depending on the layer, so only the mean of many is a prediction. A state's shares are as our DFT code divides it among the atoms, and another division would give other shares.", "caution": "Some of these results are doubtful; see the notes after them.", "zero_of_the_shifts": "The blank only adds HfO₂ to HfO₂, which should shift nothing, yet its vacuum step lies 0.26 ± 0.05 V from that of the stack with no layer, for an unknown cause. So the zero of these shifts is unsure by about that much, and those from the blank were mostly more negative than the measured ones. This layer's mean shift is negative from the blank and positive from the stack with no layer, so the calculation doesn't show which way it moves a threshold.", "threshold_shift_of_all_cells_V": {"mean": -0.257, "standard_error": 0.068, "cells": 128, "mean_from_the_stack_with_no_layer": 0.008}, "r2SCAN": {"vacuum_step_hafnia_less_silica_eV": -1.239, "slab_gap_eV": 3.454, "highest_filled_state_shares": {"Si": 0.0, "O": 0.95, "Hf": 0.04, "Tb": 0.0, "Ti": 0.01}, "lowest_empty_state_shares": {"Si": 0.0, "O": 0.21, "Hf": 0.05, "Tb": 0.0, "Ti": 0.73}, "threshold_shift_V": -0.903, "largest_force_left_eV_per_angstrom": 0.251, "dopants": {"Tb": {"effective_coordination_number": 4.96, "oxygen_bond_angstrom": 2.275, "share_of_its_oxygens_on_Si": 0.7, "share_of_its_oxygens_on_Hf": 0.57}, "Ti": {"effective_coordination_number": 4.76, "oxygen_bond_angstrom": 1.907, "share_of_its_oxygens_on_Si": 0.0, "share_of_its_oxygens_on_Hf": 1.0}}, "Si_O_Si_bridges": 39, "oxygens_on_one_Si": 18, "O_O_bonds": 0}, "structure_from_the_learned_potentials": {"cell_angstrom": [10.5, 10.5, 29.0], "elements": "Si Si O O O Si O Si Si O O Si O O Si O O O O O O Si O O Si Si Si Si O O O Si O O O O Si O Si O O O O O Si O O O Si O O Si O Si O O Si O O O Si O Si O O O O O Si O Si O Hf O Hf O O O O O O O O O Hf Hf Hf Hf O O O O O O O Hf Hf Hf O O O O O Hf Hf O O O O Hf O Hf O O O Hf O Hf Hf O Hf O O Hf O O O O Hf Hf Hf O Hf O O O O O Hf O Hf O O O Tb O O O Tb Tb O O O Tb Tb O O Ti Ti Tb O O O O O", "tags": "110100111011100001001011010000100110001000000011011111000101111100111011111111111121212121222112112221222221222212122122121212212121112121111222111111111111111111111", "positions_angstrom": [[0.632, 2.908, 16.876], [5.746, 7.545, 9.421], [6.332, 1.3, 5.086], [1.294, 5.901, 12.225], [5.314, 8.679, 8.294], [4.929, 1.329, 5.94], [2.339, 9.435, 11.199], [8.488, 4.128, 10.434], [9.648, 5.977, 15.419], [9.841, 3.925, 6.814], [5.508, 3.001, 12.36], [9.069, 1.17, 11.588], [1.246, 3.366, 11.325], [1.359, 10.039, 5.333], [8.41, 9.022, 7.28], [3.289, 8.158, 5.513], [5.456, 6.79, 6.31], [9.886, 5.021, 10.529], [3.045, 9.826, 7.526], [9.927, 9.384, 6.851], [4.476, 6.605, 9.906], [8.284, 3.799, 7.275], [3.786, 0.952, 12.194], [7.191, 9.289, 14.492], [10.483, 0.13, 5.978], [6.54, 4.255, 12.708], [7.74, 1.018, 5.861], [6.879, 6.454, 7.004], [4.402, 2.863, 6.02], [0.426, 1.409, 6.848], [10.491, 1.003, 10.764], [3.821, 6.833, 6.292], [3.861, 0.31, 5.25], [4.624, 8.879, 14.307], [5.489, 10.281, 16.397], [8.003, 7.577, 6.675], [0.567, 2.962, 7.24], [3.082, 6.84, 7.771], [1.006, 2.149, 10.211], [7.867, 2.301, 6.847], [8.279, 9.181, 8.872], [9.19, 0.723, 5.107], [6.716, 6.516, 8.623], [3.444, 5.372, 5.666], [4.472, 10.071, 8.299], [1.948, 3.514, 6.665], [5.536, 0.967, 14.129], [4.411, 10.415, 9.861], [2.856, 9.693, 5.896], [0.619, 4.254, 17.868], [8.678, 2.68, 11.136], [3.393, 5.8, 8.964], [6.591, 8.261, 10.625], [5.722, 9.997, 14.797], [8.104, 3.951, 8.867], [0.556, 2.949, 8.858], [3.469, 4.04, 6.616], [8.482, 6.888, 14.612], [7.447, 10.14, 6.642], [5.706, 5.495, 13.287], [4.618, 1.93, 13.168], [2.388, 1.382, 10.006], [0.971, 4.948, 10.956], [1.608, 2.048, 17.866], [3.98, 4.497, 8.121], [5.157, 0.792, 7.474], [2.02, 5.453, 9.776], [7.973, 0.089, 11.057], [3.187, 0.242, 10.867], [7.414, 4.981, 6.579], [8.045, 9.06, 10.476], [9.24, 8.321, 11.253], [7.56, 1.238, 19.713], [7.104, 4.958, 18.952], [6.036, 9.027, 17.897], [5.64, 4.232, 16.675], [7.743, 7.852, 18.2], [1.174, 2.577, 15.379], [2.259, 2.705, 20.283], [3.265, 6.243, 14.924], [5.675, 0.162, 19.71], [0.511, 7.872, 18.256], [2.347, 9.59, 23.905], [4.256, 8.715, 18.72], [2.344, 2.906, 22.38], [0.64, 1.283, 19.777], [5.844, 8.155, 22.385], [9.365, 8.776, 14.704], [4.095, 6.752, 21.899], [0.604, 10.341, 18.418], [9.346, 9.587, 23.91], [7.594, 9.274, 22.092], [2.344, 1.53, 23.852], [2.194, 5.465, 19.916], [5.601, 7.298, 16.562], [4.097, 0.241, 23.477], [0.568, 6.641, 19.796], [4.211, 5.78, 16.664], [2.345, 6.781, 23.855], [0.595, 9.274, 22.089], [0.598, 6.753, 21.898], [7.611, 3.724, 13.788], [0.595, 4.024, 22.087], [5.845, 2.907, 22.38], [7.596, 0.24, 23.478], [2.342, 4.339, 23.906], [7.593, 6.754, 21.899], [9.354, 7.958, 20.275], [4.094, 1.503, 21.896], [7.595, 5.49, 23.478], [0.597, 1.502, 21.894], [9.345, 2.906, 22.379], [7.374, 2.586, 18.189], [5.846, 4.335, 23.909], [5.811, 2.66, 20.282], [4.094, 5.49, 23.48], [7.596, 1.502, 21.895], [8.909, 4.049, 18.292], [0.596, 5.49, 23.477], [9.345, 6.777, 23.852], [2.242, 9.121, 18.338], [4.095, 4.024, 22.092], [2.262, 8.011, 20.262], [9.345, 8.156, 22.384], [9.327, 0.19, 20.044], [4.098, 9.277, 22.088], [9.345, 1.526, 23.848], [9.472, 9.531, 16.404], [2.346, 8.157, 22.382], [7.711, 6.671, 19.79], [0.596, 0.241, 23.476], [9.485, 2.684, 19.918], [3.923, 6.89, 19.702], [4.407, 5.057, 18.785], [5.844, 9.584, 23.914], [4.212, 2.362, 18.291], [9.346, 4.337, 23.907], [2.73, 0.249, 19.658], [9.363, 9.274, 18.458], [2.924, 4.082, 16.585], [2.584, 3.912, 18.696], [5.846, 1.524, 23.847], [7.596, 4.024, 22.09], [5.842, 6.776, 23.855], [3.316, 1.638, 16.264], [9.462, 5.459, 19.684], [10.369, 4.736, 14.609], [3.584, 2.656, 14.205], [2.127, 4.44, 14.33], [0.791, 8.118, 11.734], [0.237, 7.198, 15.511], [7.281, 4.765, 11.307], [2.952, 6.964, 17.707], [9.235, 2.738, 14.557], [2.36, 8.285, 15.047], [2.602, 9.906, 16.484], [5.866, 7.484, 20.195], [4.278, 1.252, 19.929], [5.834, 3.658, 18.334], [6.215, 7.179, 14.419], [7.606, 10.345, 18.242], [9.553, 2.574, 16.822], [9.292, 1.061, 13.181], [8.925, 5.329, 16.71], [0.654, 8.947, 13.712]]}, "structure_after_r2SCAN": {"cell_angstrom": [10.5, 10.5, 29.0], "elements": "Si Si O O O Si O Si Si O O Si O O Si O O O O O O Si O O Si Si Si Si O O O Si O O O O Si O Si O O O O O Si O O O Si O O Si O Si O O Si O O O Si O Si O O O O O Si O Si O Hf O Hf O O O O O O O O O Hf Hf Hf Hf O O O O O O O Hf Hf Hf O O O O O Hf Hf O O O O Hf O Hf O O O Hf O Hf Hf O Hf O O Hf O O O O Hf Hf Hf O Hf O O O O O Hf O Hf O O O Tb O O O Tb Tb O O O Tb Tb O O Ti Ti Tb O O O O O", "tags": "110100111011100001001011010000100110001000000011011111000101111100111011111111111121212121222112112221222221222212122122121212212121112121111222111111111111111111111", "positions_angstrom": [[0.321, 3.383, 16.437], [5.73, 7.54, 9.417], [6.332, 1.3, 5.086], [1.231, 6.06, 12.013], [5.314, 8.679, 8.294], [4.929, 1.329, 5.94], [2.36, 9.474, 11.096], [8.448, 4.248, 10.412], [9.36, 6.431, 14.887], [9.841, 3.925, 6.814], [5.205, 3.418, 11.95], [8.915, 1.26, 11.498], [1.174, 3.442, 11.286], [1.359, 10.039, 5.333], [8.41, 9.022, 7.28], [3.289, 8.158, 5.513], [5.456, 6.79, 6.31], [9.847, 5.124, 10.418], [3.045, 9.826, 7.526], [9.927, 9.384, 6.851], [4.468, 6.598, 9.899], [8.284, 3.799, 7.275], [3.58, 1.232, 12.031], [6.902, 9.776, 14.082], [10.483, 0.13, 5.978], [6.268, 4.604, 12.441], [7.74, 1.018, 5.861], [6.879, 6.454, 7.004], [4.402, 2.863, 6.02], [0.426, 1.409, 6.848], [10.362, 1.096, 10.739], [3.821, 6.833, 6.292], [3.861, 0.31, 5.25], [4.358, 9.389, 13.915], [5.176, 10.766, 16.014], [8.003, 7.577, 6.675], [0.567, 2.962, 7.24], [3.082, 6.84, 7.771], [0.955, 2.183, 10.211], [7.867, 2.301, 6.847], [8.279, 9.181, 8.872], [9.19, 0.723, 5.107], [6.716, 6.516, 8.623], [3.444, 5.372, 5.666], [4.472, 10.071, 8.299], [1.948, 3.514, 6.665], [5.341, 1.499, 13.829], [4.417, 10.496, 9.84], [2.856, 9.693, 5.896], [0.291, 4.756, 17.378], [8.67, 2.881, 11.324], [3.402, 5.794, 8.95], [6.516, 8.34, 10.612], [5.458, 10.488, 14.422], [8.104, 3.951, 8.867], [0.556, 2.949, 8.858], [3.469, 4.04, 6.616], [8.236, 7.42, 14.117], [7.447, 10.14, 6.642], [5.498, 5.925, 12.87], [4.369, 2.375, 12.854], [2.27, 1.362, 9.87], [0.926, 5.011, 10.824], [1.313, 2.574, 17.444], [3.98, 4.497, 8.121], [5.157, 0.792, 7.474], [1.997, 5.421, 9.663], [7.762, 0.351, 10.792], [3.141, 0.323, 10.777], [7.414, 4.981, 6.579], [7.895, 9.247, 10.447], [9.043, 8.701, 11.421], [7.255, 1.782, 19.239], [6.792, 5.508, 18.485], [5.73, 9.531, 17.506], [5.326, 4.752, 16.236], [7.464, 8.378, 17.736], [0.89, 3.024, 14.965], [1.934, 3.277, 19.83], [3.132, 6.721, 14.455], [5.364, 0.712, 19.255], [0.205, 8.425, 17.776], [2.022, 10.16, 23.433], [3.918, 9.282, 18.292], [2.02, 3.476, 21.907], [0.303, 1.843, 19.322], [5.519, 8.725, 21.913], [9.105, 9.362, 14.119], [3.77, 7.322, 21.427], [0.276, 10.901, 17.96], [9.021, 10.156, 23.438], [7.27, 9.844, 21.62], [2.019, 2.1, 23.38], [1.862, 6.048, 19.399], [5.324, 7.825, 16.178], [3.772, 0.811, 23.005], [0.237, 7.217, 19.328], [3.943, 6.305, 16.231], [2.02, 7.35, 23.383], [0.27, 9.843, 21.617], [0.273, 7.323, 21.426], [7.17, 3.975, 13.614], [0.27, 4.594, 21.615], [5.52, 3.477, 21.908], [7.271, 0.809, 23.006], [2.018, 4.908, 23.434], [7.269, 7.324, 21.427], [9.037, 8.521, 19.807], [3.769, 2.072, 21.424], [7.271, 6.06, 23.006], [0.273, 2.072, 21.422], [9.02, 3.476, 21.907], [7.054, 3.129, 17.722], [5.522, 4.905, 23.436], [5.489, 3.221, 19.818], [3.77, 6.06, 23.008], [7.272, 2.072, 21.423], [8.591, 4.605, 17.79], [0.271, 6.059, 23.005], [9.021, 7.347, 23.38], [1.916, 9.692, 17.9], [3.771, 4.594, 21.619], [1.929, 8.571, 19.798], [9.02, 8.726, 21.911], [9.001, 0.746, 19.576], [3.774, 9.846, 21.616], [9.02, 2.096, 23.376], [9.21, 9.965, 15.887], [2.022, 8.726, 21.91], [7.407, 7.214, 19.323], [0.271, 0.811, 23.003], [9.163, 3.244, 19.456], [3.596, 7.459, 19.225], [4.09, 5.617, 18.347], [5.52, 10.154, 23.442], [3.898, 2.907, 17.852], [9.021, 4.906, 23.434], [2.407, 0.815, 19.221], [9.049, 9.82, 17.948], [2.606, 4.642, 16.171], [2.262, 4.464, 18.237], [5.522, 2.094, 23.375], [7.271, 4.594, 21.617], [5.518, 7.345, 23.382], [3.045, 2.112, 15.859], [9.152, 6.021, 19.167], [9.958, 5.097, 14.099], [3.321, 3.142, 13.829], [1.838, 4.923, 13.991], [0.677, 8.286, 11.54], [0.08, 7.505, 14.958], [7.23, 4.983, 11.138], [2.653, 7.572, 17.174], [8.936, 3.055, 14.143], [2.149, 8.727, 14.734], [2.305, 10.472, 16.075], [5.557, 8.055, 19.69], [3.961, 1.8, 19.475], [5.522, 4.201, 17.901], [5.942, 7.658, 14.002], [7.295, 10.888, 17.765], [9.247, 3.032, 16.39], [9.027, 0.966, 13.088], [8.61, 5.837, 16.203], [0.538, 9.376, 13.331]]}, "notes_on_the_results": {"known_limit": "Where our DFT code holds a lanthanide's 4f shell in the core, it uses pslibrary's PAW files with an added f projector. That projector was set by agreement with VASP, so a repeat in VASP isn't wholly independent. "}, "run_times": ["melt and quench of 2 cells with the learned potential PET-MAD, 64 runs (165 atoms): 2,053 to 5,616 s each on 4 vCPUs (AMD EPYC, Intel Xeon).", "r²SCAN relaxation in our DFT code, 128 runs (165 atoms): 130 to 933 s each on 16 vCPUs (AMD EPYC, Intel Xeon).", "HSE06 single point in our DFT code, 4 runs (165 atoms): 661 to 766 s each on 16 vCPUs (AMD EPYC)."]}